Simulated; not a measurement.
{"formula": "Y2GeO5", "space_group": "C2/c", "property": "dielectric response", "method": {"name": "r²SCAN perturbation theory, at 0 K", "program": "dft", "known_error": "In our tests against measurements, in r²SCAN, electronic permittivities of main-group and closed-shell compounds were typically 4% too high (65 crystals), and static ones under 20 were 4% off (85, mostly measured at room temperature)."}, "notes": ["The indices and the reflectance, at normal incidence, hold well below the gap and above the vibrations, and the polarisability is by Clausius and Mossotti's relation. A single permittivity is a mean over directions, and the single index and the reflectance follow from the mean electronic permittivity. The principal indices are listed lowest first, and the birefringence is their spread.", "Tensors have x along a and y in the plane of a and b, and a Born tensor is that of the atom at its site's listed position, with a row for each direction of the field. An element's sites are numbered in the structure's order.", "The listed frequencies are harmonic, at Γ and transverse, with each degenerate set given once. Stability away from Γ wasn't calculated.", "The remaining notes are on the crystal's structure and ground state.", "The gap in r²SCAN is typically 20 to 30% too narrow, by our tests."], "values": {"static_permittivity": 11.6, "electronic_permittivity": 3.46, "ionic_permittivity": 8.12, "refractive_index": 1.86, "principal_refractive_indices": [1.848, 1.862, 1.871], "birefringence": 0.023, "reflectance_below_the_gap": 0.09, "electronic_polarisability_Å3_per_formula_unit": 12.2, "static_permittivity_tensor": [[10.1, 0, 0.2], [0, 11.8, 0], [0.2, 0, 12.9]], "electronic_permittivity_tensor": [[3.49, 0, 0.02], [0, 3.41, 0], [0.02, 0, 3.48]], "born_charges_e": [{"site": "Y1", "mean": 3.73, "tensor": [[3.48, -0.15, -0.1], [-0.1, 3.76, -0.11], [-0.23, -0.02, 3.94]]}, {"site": "Y2", "mean": 3.78, "tensor": [[3.9, 0.45, -0.07], [0.41, 3.68, 0.17], [0.18, 0.09, 3.75]]}, {"site": "Ge", "mean": 3.26, "tensor": [[3.47, 0.13, 0.25], [0.07, 3.19, 0.09], [0.14, 0.01, 3.14]]}, {"site": "O1", "mean": -2.42, "tensor": [[-2.88, 0.22, 0.41], [0.29, -2.07, -0.05], [0.42, 0.08, -2.33]]}, {"site": "O2", "mean": -2.05, "tensor": [[-1.48, -0.31, -0.38], [-0.26, -2.32, 0.35], [-0.43, 0.25, -2.36]]}, {"site": "O3", "mean": -2.13, "tensor": [[-2.05, -0.38, 0.2], [-0.45, -2.52, 0.14], [0.23, 0.16, -1.82]]}, {"site": "O4", "mean": -2.08, "tensor": [[-2.95, 0.26, 0], [0.31, -1.36, 0.18], [-0.03, 0.15, -1.94]]}, {"site": "O5", "mean": -2.08, "tensor": [[-1.48, -0.22, -0.32], [-0.22, -2.36, 0.22], [-0.29, 0.32, -2.38]]}], "infrared_active_frequencies_cm-1": [62, 98, 104, 112, 130, 141, 146, 150, 170, 185, 188, 195, 204, 208, 224, 234, 249, 271, 282, 282, 289, 290, 312, 326, 334, 352, 367, 377, 396, 398, 425, 442, 444, 479, 501, 524, 562, 709, 726, 731, 747, 778, 787, 805, 807], "permittivity_that_each_adds": [0.17, 0.24, 0.06, 0.01, 0.31, 0.03, 0.02, 0.02, 0.47, 0.28, 0.16, 1.15, 0.46, 0.28, 0.1, 0.22, 0.02, 0.01, 0.14, 0.0, 0.48, 0.02, 0.01, 0.28, 0.66, 0.57, 0.27, 0.24, 0.0, 0.41, 0.03, 0.0, 0.06, 0.01, 0.06, 0.37, 0.08, 0.08, 0.01, 0.08, 0.11, 0.0, 0.05, 0.07, 0.0], "other_optical_frequencies_cm-1": [81, 84, 103, 111, 117, 130, 137, 157, 157, 171, 174, 176, 180, 191, 199, 207, 210, 228, 247, 262, 269, 279, 289, 299, 321, 322, 335, 348, 363, 364, 380, 388, 403, 417, 450, 451, 455, 485, 546, 576, 728, 735, 778, 790, 800, 815, 818, 821], "highest_polar_longitudinal_frequency_cm-1": 860}, "measured": ["Measured on Y2GeO5 (phase not stated): refractive index 1.848."], "structure": {"cell": {"a": 14.876, "b": 6.838, "c": 10.467, "beta": 121.89}, "sites": [["Y", "8f", 0.0351, 0.2422, 0.4649], ["Y", "8f", 0.1376, 0.1278, 0.8371], ["Ge", "8f", 0.1848, 0.4056, 0.3084], ["O", "8f", 0.0168, 0.0973, 0.8972], ["O", "8f", 0.0842, 0.4953, 0.1341], ["O", "8f", 0.1167, 0.2029, 0.3232], ["O", "8f", 0.1965, 0.1542, 0.6757], ["O", "8f", 0.2043, 0.4258, 0.9458]], "relaxed_in": "r²SCAN", "starting_structure": "a measured one from the Crystallography Open Database"}, "ground_state": {"method": "r²SCAN", "program": "dft", "energy_above_hull_meV_per_atom": 0, "magnetic_order": "none"}, "notes_on_the_results": {"notes": ["Of the 8.12 that the ions add to the mean permittivity, 1.15 comes from the vibration at 195 cm⁻¹ (kinetic energy 64% O and 32% Y) and 0.66 from that at 334 cm⁻¹ (89% O). The lowest vibration that adds 0.1 or more is at 62 cm⁻¹ (57% Y, 29% O and 14% Ge), and adds 0.17. The polar vibrations' mean frequency, weighted by what each adds and taken over inverse squares, is 196 cm⁻¹.", "The lowest optical vibration's kinetic energy is 57% Y, 29% O and 14% Ge, and the highest one's 85% O and 15% Ge.", "The structure's symmetry forbids piezoelectricity."]}, "run_times": {"this_property": ["r²SCAN DFPT Γ-point phonons, permittivity and Born charges with their ground state (32 atoms, 24 k-points, 96-point k-mesh for the field's response in a reduced basis): 4.4 min on one H100 GPU."]}}